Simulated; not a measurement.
{"formula": "La5Mg4Ga", "space_group": "P4/mmm", "property": "magnetic moments under pressure", "method": {"name": "r²SCAN, from cells of slightly less and more volume with the shape and atoms relaxed, at 0 K", "program": "dft", "known_error": "In our tests of r²SCAN on three strongly magnetic metals, the net moment's fall with pressure was within 12% of the measured one in two of them, but three times too small in YFe₂, and in 29 crystals whose d ln m/d ln V was 1 or more, another meta-GGA found no magnetic order in half, and typically differed by a factor of two in the rest."}, "caution": "The crystal's structure or ground state is in some doubt; see the notes after the results.", "values": {"log_moment_slope_with_log_volume": 3.2, "hydrostatic_bulk_modulus_GPa": 36.4}, "structure": {"cell": {"a": 3.906, "c": 20.061}, "sites": [["La", "1a", 0, 0, 0], ["La", "2g", 0, 0, 0.2048], ["La", "2g", 0, 0, 0.4133], ["Mg", "2h", 0.5, 0.5, 0.1023], ["Mg", "2h", 0.5, 0.5, 0.3057], ["Ga", "1d", 0.5, 0.5, 0.5]], "relaxed_in": "r²SCAN", "starting_structure": "a calculated one from the Alexandria database"}, "ground_state": {"method": "r²SCAN", "program": "dft", "energy_above_hull_meV_per_atom": 23, "magnetic_order": "ferrimagnetic", "kind_of_order_is_decided_in_this_method": false}, "notes_on_the_results": {"notes": ["With 2% less and more volume (steps of 0.02 in ln V), and the shape and atoms relaxed, in the same magnetic order, the pressure changes by +0.75 and −0.70 GPa, which is a bulk modulus of 36.4 GPa. Each 1% of volume changes a by 0.30% and c by 0.39%.", "The integral of the spin density's size, which is 0.10 μB per atom, changes by −7.45% when squeezed and by +5.34% when stretched, so d ln m/d ln V is 3.20. The net moment changes by −0.031 and +0.014 μB per formula unit.", "The remaining notes are on the crystal's structure and ground state.", "The magnetic order is undecided, since a rougher run with opposed spins, which are slight within the atomic spheres, ended near or below parallel spins and wasn't followed up. DFT often gives a metal weak moments that the real one lacks, so this one's may not be real."]}, "run_times": {"this_property": ["r²SCAN relaxation in a fixed cell, 5 runs (10 atoms, 324 k-points, spin-polarised): from 14 s (1 step) to 30 s (2 steps) on 16 vCPUs (AMD EPYC), summing to 2.0 min."]}}